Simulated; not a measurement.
{"material": "amorphous SiO₂/largely crystalline HfO₂ with an oxide layer of 50% Gd and 50% La", "family": "dipole layers between amorphous silica and largely crystalline hafnia", "design": {"dopant": "La", "codopant": "Gd", "share": 50}, "added_cations_1e14_per_cm2": {"Gd": 3.63, "La": 3.63}, "method": "Learned potentials made this structure. NEP89 quenched the two films, and PET-MAD relaxed them, and then, with every mass set to 25 u, melted the middle of the stack at 5000 K, held it at 3200 K for 4.5 ps, cooled it to 1400 K in 9 ps and then to 100 K, and relaxed it. r²SCAN in VASP at 420 eV (PAW, Γ point, dipole correction) then relaxed it for up to 12 steps, towards 0.12 eV/Å. Atoms tagged 0 stayed where the potentials put them, and those tagged 2 moved as one body. A threshold shift is the vacuum step of a blank, which is the same stack with a layer of HfO₂, less this stack's. The learned potential is poor for open 4f shells, so it melted Y in place of Gd, and only the DFT relaxation tells the two apart. There Gd is trivalent, with its 4f electrons held in the core, so their levels are left out of the gap. Our DFT code has no PAW file of Eu, Gd or Yb with 4f in the core, so VASP calculated these cells. The undoped ones are our DFT code's.", "check_against_measurements": "This method missed its check: for six elements, differences between mean shifts were 0.32 V off, where 0.25 was allowed and predicting no change gives 0.44. That supports a large change's direction, and not its size. The other quantities are unchecked. Measured with Gd alone, in other stacks: about −0.35 V from a cap of unknown dose, though +0.11 V without the gate's silicon overlayer (Caraveo-Frescas et al., Applied Physics Letters, 2012).", "limits": "There is no silicon channel, gate metal or fixed charge, and the layer was put at the interface by hand. The potentials have no explicit long-range electrostatics. PET-MAD's energies favour large dipoles more than r²SCAN's do, so it probably exaggerates differences between layers. The slab's free faces can set its gap. The melt's height is fixed by an assumed volume for each oxide, which the added thickness mostly repeats.", "note": "This is one small glass. Its step scatters from glass to glass by 0.6 to 1.2 V, depending on the layer, so only the mean of many is a prediction. A state's shares are of its weight inside VASP's PAW spheres, and another division would give other shares.", "zero_of_the_shifts": "The blank only adds HfO₂ to HfO₂, which should shift nothing, yet its vacuum step lies 0.26 ± 0.05 V from that of the stack with no layer, for an unknown cause. So the zero of these shifts is unsure by about that much, and those from the blank were mostly more negative than the measured ones.", "threshold_shift_of_all_cells_V": {"mean": -0.617, "standard_error": 0.077, "cells": 128, "mean_from_the_stack_with_no_layer": -0.352}, "r2SCAN": {"vacuum_step_hafnia_less_silica_eV": 0.28, "slab_gap_eV": 3.697, "highest_filled_state_shares": {"O": 0.93, "Si": 0.0, "Hf": 0.06, "La": 0.0, "Gd": 0.0}, "lowest_empty_state_shares": {"O": 0.46, "Si": 0.22, "Hf": 0.11, "La": 0.08, "Gd": 0.14}, "threshold_shift_V": -1.296, "largest_force_left_eV_per_angstrom": 0.445, "dopants": {"Gd": {"effective_coordination_number": 5.03, "oxygen_bond_angstrom": 2.252, "share_of_its_oxygens_on_Si": 0.31, "share_of_its_oxygens_on_Hf": 0.69}, "La": {"effective_coordination_number": 5.83, "oxygen_bond_angstrom": 2.426, "share_of_its_oxygens_on_Si": 0.18, "share_of_its_oxygens_on_Hf": 0.86}}, "Si_O_Si_bridges": 44, "oxygens_on_one_Si": 8, "O_O_bonds": 0}, "structure_from_the_learned_potentials": {"cell_angstrom": [10.5, 10.5, 30.0], "elements": "O Si O O O Si Si Si Si O O Si O O O O Si O O O O O O Si O Si O O O O O Si O O O O Si O O Si O O Si O Si Si O O O Si Si Si Si O Si Si O Si O O O Si Si O O O O O O O O O O Hf O O O Hf Hf Hf O O O Hf O O O O Hf Hf Hf Hf O Hf Hf O O O O O Hf Hf O O O Hf Hf Hf O O O O O O O Hf O O O O O O O Hf O O Hf Hf Hf O O Hf O O O O Hf O O O O O O Hf La Gd Gd O O O O O O O O La Gd Gd La O O La O O", "tags": "10011101111111000001100011010111011110101011100001010001110100000111000122221112212121111111212211222121222122221112111221121212211122112211221211111111111111111111", "positions_angstrom": [[4.962, 9.751, 12.254], [4.524, 10.298, 6.102], [1.972, 4.996, 6.648], [3.463, 0.053, 10.2], [3.133, 6.356, 12.943], [4.8, 2.826, 12.082], [3.104, 3.962, 7.219], [8.831, 8.005, 12.111], [5.817, 8.588, 11.462], [1.092, 8.583, 10.408], [10.225, 4.684, 11.28], [0.885, 9.597, 11.655], [3.739, 1.617, 12.424], [9.793, 2.511, 9.968], [4.598, 0.019, 7.74], [3.506, 0.895, 5.439], [0.924, 6.164, 7.114], [7.426, 4.479, 6.496], [9.435, 8.549, 8.812], [8.659, 7.007, 13.339], [7.437, 8.738, 11.662], [1.912, 10.171, 7.044], [0.801, 6.593, 8.683], [9.848, 1.529, 6.447], [10.088, 9.071, 12.536], [4.362, 7.6, 16.431], [3.828, 8.836, 5.878], [8.797, 1.601, 12.259], [4.62, 3.964, 6.552], [0.919, 6.828, 14.323], [4.5, 5.642, 10.559], [10.487, 7.644, 9.644], [3.237, 8.404, 8.397], [6.225, 2.232, 12.58], [5.12, 9.04, 16.744], [2.64, 5.212, 15.372], [3.624, 0.081, 11.837], [7.57, 10.186, 7.696], [3.754, 7.289, 17.987], [2.565, 8.672, 6.923], [0.522, 0.598, 11.192], [9.697, 3.078, 6.853], [7.719, 2.809, 12.469], [5.486, 7.158, 12.211], [4.473, 5.879, 12.158], [2.15, 1.126, 6.322], [9.974, 0.565, 7.76], [9.91, 5.659, 6.73], [6.497, 2.114, 7.083], [4.681, 4.382, 9.57], [7.138, 0.727, 6.512], [9.579, 1.225, 10.878], [8.919, 4.444, 7.202], [8.658, 4.427, 8.82], [4.135, 9.626, 9.025], [9.184, 3.986, 10.289], [5.343, 8.825, 9.895], [2.517, 6.528, 14.456], [6.092, 4.233, 8.698], [2.294, 9.813, 12.462], [2.488, 2.455, 7.218], [8.942, 10.105, 8.578], [6.124, 3.7, 7.154], [1.508, 7.546, 6.44], [8.492, 1.073, 5.667], [7.8, 3.817, 11.208], [8.673, 0.172, 10.063], [9.501, 7.157, 10.861], [3.309, 4.565, 8.684], [6.03, 0.002, 5.566], [0.724, 1.404, 5.59], [4.662, 3.04, 10.49], [3.568, 2.736, 22.743], [5.318, 3.852, 23.024], [0.071, 5.262, 22.542], [5.311, 5.223, 24.493], [1.694, 4.043, 20.785], [7.147, 0.174, 20.496], [7.141, 5.617, 20.368], [7.07, 1.269, 24.134], [7.068, 0.013, 22.552], [5.389, 1.351, 20.712], [1.816, 10.473, 24.506], [5.56, 2.816, 19.236], [7.065, 7.986, 22.734], [5.391, 9.338, 20.872], [10.336, 9.178, 18.992], [4.708, 4.332, 12.78], [9.376, 2.557, 15.258], [3.538, 0.428, 20.539], [0.084, 5.36, 20.465], [1.583, 2.676, 18.872], [3.556, 5.263, 22.542], [8.839, 2.802, 19.189], [8.821, 3.851, 23.027], [8.814, 5.226, 24.494], [1.717, 1.346, 20.482], [5.461, 4.077, 20.814], [8.823, 10.474, 24.504], [5.318, 10.474, 24.507], [5.315, 9.104, 23.034], [1.734, 8.47, 18.76], [3.565, 0.012, 22.55], [2.319, 4.45, 18.054], [0.07, 2.736, 22.745], [3.561, 6.514, 24.128], [1.818, 3.854, 23.03], [10.445, 0.118, 20.422], [0.069, 0.014, 22.546], [0.064, 7.988, 22.738], [5.322, 2.416, 24.553], [1.81, 7.666, 24.557], [7.14, 1.564, 18.806], [3.67, 9.667, 18.972], [4.95, 4.327, 18.024], [3.569, 1.267, 24.134], [7.285, 4.183, 18.946], [8.754, 9.427, 20.992], [8.855, 4.11, 20.909], [1.82, 2.416, 24.561], [5.316, 7.664, 24.556], [8.964, 6.586, 20.058], [2.096, 2.095, 16.921], [7.063, 6.517, 24.123], [1.799, 9.63, 17.022], [7.06, 5.262, 22.538], [5.437, 8.288, 19.093], [8.816, 9.104, 23.03], [0.07, 1.265, 24.134], [10.401, 4.147, 18.764], [3.651, 1.987, 18.998], [8.945, 7.684, 18.18], [7.072, 2.737, 22.74], [8.811, 7.666, 24.554], [7.063, 9.486, 18.802], [10.385, 1.514, 18.728], [1.814, 9.104, 23.031], [3.563, 7.987, 22.743], [1.806, 9.357, 20.781], [1.47, 6.698, 19.858], [1.814, 5.224, 24.504], [8.819, 2.417, 24.56], [8.809, 1.431, 20.699], [0.064, 6.518, 24.127], [7.232, 0.243, 16.765], [3.643, 3.622, 16.487], [10.013, 5.361, 13.294], [0.536, 7.4, 17.408], [5.3, 6.411, 15.926], [8.213, 3.52, 13.857], [9.393, 0.619, 15.249], [6.954, 6.902, 18.447], [3.18, 7.792, 15.283], [9.014, 6.021, 16.981], [0.131, 4.047, 15.025], [3.516, 5.447, 19.948], [3.547, 0.398, 17.117], [0.66, 5.322, 16.81], [0.16, 9.064, 15.529], [5.432, 6.747, 20.402], [8.63, 8.865, 16.605], [6.975, 5.133, 16.749], [8.443, 2.862, 16.892], [5.174, 1.757, 16.536]]}, "structure_after_r2SCAN": {"cell_angstrom": [10.5, 10.5, 30.0], "elements": "O Si O O O Si Si Si Si O O Si O O O O Si O O O O O O Si O Si O O O O O Si O O O O Si O O Si O O Si O Si Si O O O Si Si Si Si O Si Si O Si O O O Si Si O O O O O O O O O O Hf O O O Hf Hf Hf O O O Hf O O O O Hf Hf Hf Hf O Hf Hf O O O O O Hf Hf O O O Hf Hf Hf O O O O O O O Hf O O O O O O O Hf O O Hf Hf Hf O O Hf O O O O Hf O O O O O O Hf La Gd Gd O O O O O O O O La Gd Gd La O O La O O", "tags": "10011101111111000001100011010111011110101011100001010001110100000111000122221112212121111111212211222121222122221112111221121212211122112211221211111111111111111111", "positions_angstrom": [[4.963, 9.739, 12.243], [4.524, 10.298, 6.102], [1.972, 4.996, 6.648], [3.461, 0.051, 10.194], [3.167, 6.341, 12.688], [4.815, 2.814, 12.023], [3.104, 3.962, 7.219], [8.822, 8.035, 12.106], [5.842, 8.599, 11.442], [1.098, 8.592, 10.389], [10.433, 4.702, 11.078], [0.892, 9.613, 11.631], [3.761, 1.612, 12.41], [9.771, 2.494, 9.918], [4.598, 0.019, 7.74], [3.506, 0.895, 5.439], [0.924, 6.164, 7.114], [7.426, 4.479, 6.496], [9.435, 8.549, 8.812], [8.635, 7.028, 13.312], [7.455, 8.784, 11.618], [1.912, 10.171, 7.044], [0.801, 6.593, 8.683], [9.848, 1.529, 6.447], [10.078, 9.106, 12.482], [4.554, 7.45, 16.119], [3.828, 8.836, 5.878], [8.86, 1.676, 12.256], [4.62, 3.964, 6.552], [1.016, 6.879, 14.036], [4.643, 5.653, 10.491], [10.49, 7.64, 9.651], [3.237, 8.404, 8.397], [6.267, 2.203, 12.397], [5.378, 8.852, 16.417], [2.693, 5.173, 15.075], [3.632, 0.076, 11.832], [7.57, 10.186, 7.696], [3.955, 7.159, 17.669], [2.565, 8.672, 6.923], [0.551, 0.618, 11.162], [9.697, 3.078, 6.853], [7.732, 2.86, 12.438], [5.574, 7.157, 12.178], [4.577, 5.871, 12.084], [2.15, 1.126, 6.322], [9.974, 0.565, 7.76], [9.91, 5.659, 6.73], [6.497, 2.114, 7.083], [4.687, 4.373, 9.545], [7.138, 0.727, 6.512], [9.599, 1.234, 10.866], [8.919, 4.444, 7.202], [8.658, 4.427, 8.82], [4.135, 9.626, 9.025], [9.275, 4.003, 10.248], [5.354, 8.841, 9.876], [2.594, 6.516, 14.214], [6.092, 4.233, 8.698], [2.292, 9.827, 12.454], [2.488, 2.455, 7.218], [8.942, 10.105, 8.578], [6.124, 3.7, 7.154], [1.508, 7.546, 6.44], [8.492, 1.073, 5.667], [7.936, 3.935, 11.245], [8.686, 0.171, 10.066], [9.513, 7.151, 10.874], [3.309, 4.565, 8.684], [6.03, 0.002, 5.566], [0.724, 1.404, 5.59], [4.607, 3.023, 10.439], [3.808, 2.61, 22.375], [5.558, 3.727, 22.656], [0.312, 5.137, 22.174], [5.552, 5.098, 24.125], [1.922, 3.902, 20.432], [7.392, 0.039, 20.145], [7.363, 5.482, 20.033], [7.311, 1.144, 23.765], [7.309, -0.113, 22.184], [5.637, 1.226, 20.364], [2.057, 10.347, 24.137], [5.81, 2.681, 18.919], [7.306, 7.861, 22.366], [5.626, 9.217, 20.521], [10.559, 9.062, 18.661], [4.793, 4.32, 12.714], [9.497, 2.473, 14.954], [3.797, 0.297, 20.191], [0.31, 5.22, 20.13], [1.827, 2.544, 18.563], [3.797, 5.138, 22.174], [9.071, 2.669, 18.86], [9.062, 3.725, 22.659], [9.055, 5.1, 24.126], [1.976, 1.194, 20.127], [5.702, 3.956, 20.473], [9.064, 10.348, 24.136], [5.559, 10.348, 24.139], [5.556, 8.978, 22.666], [1.948, 8.34, 18.458], [3.805, -0.114, 22.182], [2.556, 4.316, 17.743], [0.311, 2.61, 22.376], [3.802, 6.389, 23.76], [2.059, 3.728, 22.662], [10.678, 0.001, 20.074], [0.31, -0.112, 22.178], [0.305, 7.862, 22.369], [5.562, 2.29, 24.185], [2.051, 7.541, 24.189], [7.373, 1.43, 18.459], [3.925, 9.523, 18.64], [5.174, 4.19, 17.724], [3.81, 1.141, 23.765], [7.51, 4.041, 18.628], [8.988, 9.299, 20.629], [9.095, 3.976, 20.558], [2.061, 2.29, 24.193], [5.556, 7.538, 24.187], [9.194, 6.427, 19.694], [2.327, 2.005, 16.591], [7.304, 6.391, 23.755], [2.025, 9.521, 16.761], [7.301, 5.136, 22.17], [5.665, 8.161, 18.761], [9.057, 8.978, 22.662], [0.311, 1.139, 23.766], [10.639, 4.003, 18.447], [3.901, 1.842, 18.646], [9.136, 7.569, 17.884], [7.313, 2.611, 22.372], [9.052, 7.54, 24.186], [7.286, 9.335, 18.473], [10.634, 1.397, 18.423], [2.054, 8.978, 22.663], [3.804, 7.861, 22.375], [2.046, 9.214, 20.421], [1.676, 6.547, 19.501], [2.055, 5.098, 24.136], [9.06, 2.291, 24.192], [9.036, 1.294, 20.35], [0.305, 6.392, 23.759], [7.389, 0.088, 16.406], [3.868, 3.581, 16.129], [10.087, 5.41, 13.107], [0.719, 7.293, 17.106], [5.385, 6.195, 15.567], [8.108, 3.535, 13.862], [9.523, 0.544, 14.989], [7.164, 6.77, 18.104], [3.347, 7.739, 15.003], [9.186, 5.928, 16.64], [0.246, 3.944, 14.644], [3.755, 5.314, 19.611], [3.795, 0.304, 16.802], [0.817, 5.18, 16.547], [0.341, 9.021, 15.346], [5.675, 6.625, 20.061], [8.824, 8.759, 16.32], [7.175, 5.003, 16.436], [8.763, 2.799, 16.655], [5.436, 1.651, 16.115]]}, "run_times": ["melt and quench of 2 cells with the learned potential PET-MAD, 64 runs (164 atoms): 2,233 to 5,214 s each on 4 vCPUs (AMD EPYC, Intel Xeon).", "r²SCAN relaxation in VASP, 128 runs (164 atoms): 1,324 to 6,794 s each on 16 vCPUs (AMD EPYC, Intel Xeon).", "HSE06 single point in VASP, 4 runs (164 atoms): 1,535 to 2,508 s each on 16 vCPUs (AMD EPYC)."]}